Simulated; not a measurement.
{"series": "Ti(C2H5)I3* → TiI3* + C2H5*, on the clean faces of conductors", "what_changes": "the face", "about": "These values are gathered from the members' own records, and the series may have further members that aren't given here. A pair of members is compared in the methods that have both. The methods disagree on it if two put it in opposite orders, each by more than any stated margin, and it's otherwise too close to tell if one is within that margin. Signs are counted likewise. A percentage is null where the mean size is within the margin. Agreement between methods doesn't show that they're right.", "quantities": [{"quantity": "the reaction's energy, in eV", "methods_and_checks": ["Plane-wave PAW DFT. rev-vdW-DF2 made the structures and vibrations, from starts that learned potentials proposed, and r²SCAN+rVV10, optB88-vdW and RPBE are single points on those structures. optB88-vdW is close kin to rev-vdW-DF2, so their agreement shows little, and RPBE has no dispersion, so it binds large fragments too weakly. A star marks what is adsorbed. Each fragment is alone in its cell on a clean face, where a film that grows is crowded and rough. Energies are electronic, with no zero-point energy unless they say so. Against 9 binding energies of H, O and small molecules on Ru, Rh and Ir, derived from measurements, the mean absolute error was 0.33 eV (29% of the mean size) in rev-vdW-DF2, 0.49 (43%) in r²SCAN+rVV10, 0.33 (29%) in optB88-vdW and 0.29 (25%) in RPBE. In rev-vdW-DF2, all of them were too strong. RPBE's error is mostly that of NH₃ and two alkanes, which it binds too weakly or not at all. In rev-vdW-DF2, 7 differences between them of over 0.2 eV (0.61 on average) were 25% off, and 100% had the right sign. So rev-vdW-DF2 missed our pass mark (0.2 eV and 25%, with differences under 50% off and 85% right in sign). Trends between faces are barely tested. No measured case had a halogen, a precursor or a large ligand, or was on Mo or a compound. In all 26 whole reactions that were checked against tabulated enthalpies (of metal halides, carbonyls and RuO₄), all four methods put the way from the gaseous precursor to the film too far uphill, by a mean 1.6 to 1.9 eV a molecule (47% to 57% of the mean size). Their spread doesn't show this error, and how it's shared among the steps is unknown."], "members": [{"member": "Al₃Ti(110)", "note": "Ti(C2H5)I3* has a moment in r²SCAN+rVV10 that differs from rev-vdW-DF2's by over 2 μB, so that energy may include the slab's own magnetism.", "rev-vdW-DF2": 0.06, "r²SCAN+rVV10": 0.13, "optB88-vdW": 0.04, "RPBE": -0.23}, {"member": "γ-TiAl(110)", "rev-vdW-DF2": 0.14, "r²SCAN+rVV10": 0.21, "optB88-vdW": 0.11, "RPBE": -0.15}], "agreement": {"margin": 0.05, "all methods but RPBE": {"on_each_member's_sign": {"agree": 1, "disagree": 0, "too_close_to_tell": 1}, "on_each_pair's_order": {"agree": 1, "disagree": 0}}, "all methods": {"on_each_member's_sign": {"agree": 0, "disagree": 2}, "on_each_pair's_order": {"agree": 1, "disagree": 0}}, "r²SCAN+rVV10 against rev-vdW-DF2": {"on_each_member's_sign": {"agree": 2, "disagree": 0}, "on_each_pair's_order": {"agree": 1, "disagree": 0}, "mean_difference": 0.07, "mean_absolute_difference_as_percent_of_the_mean_size": 70.0, "mean_absolute_difference_in_changes_between_members_as_percent_of_their_mean_size": 0.0}, "optB88-vdW against rev-vdW-DF2": {"on_each_member's_sign": {"agree": 1, "disagree": 0, "too_close_to_tell": 1}, "on_each_pair's_order": {"agree": 1, "disagree": 0}, "mean_difference": -0.025, "mean_absolute_difference_as_percent_of_the_mean_size": 25.0, "mean_absolute_difference_in_changes_between_members_as_percent_of_their_mean_size": 12.5}, "RPBE against rev-vdW-DF2": {"on_each_member's_sign": {"agree": 0, "disagree": 2}, "on_each_pair's_order": {"agree": 1, "disagree": 0}, "mean_difference": -0.29, "mean_absolute_difference_as_percent_of_the_mean_size": 290.0, "mean_absolute_difference_in_changes_between_members_as_percent_of_their_mean_size": 0.0}}}, {"quantity": "the barrier, as the rise from the reactants to the highest of them, the top and the products, in eV", "methods_and_checks": ["Plane-wave PAW DFT. rev-vdW-DF2 made the structures and vibrations, from starts that learned potentials proposed, and r²SCAN+rVV10, optB88-vdW and RPBE are single points on those structures. optB88-vdW is close kin to rev-vdW-DF2, so their agreement shows little, and RPBE has no dispersion, so it binds large fragments too weakly. A star marks what is adsorbed. Each fragment is alone in its cell on a clean face, where a film that grows is crowded and rough. Energies are electronic, with no zero-point energy unless they say so. Against 15 barriers of small molecules on Ru, Rh, Ir and NiAl, derived from measurements (three are those of functionals that match molecular beams, one of them RPBE), the mean absolute error was 0.41 eV (46% of the mean size) in rev-vdW-DF2, 0.50 (55%) in r²SCAN+rVV10, 0.35 (39%) in optB88-vdW and 0.16 (18%) in RPBE. On average rev-vdW-DF2 put the 7 from the gas 0.56 eV (77%) too low, the 5 splittings on the surface 0.29 eV (31%) too low and the 3 recombinations 0.28 eV (22%) too high. In rev-vdW-DF2, 29 differences between them of over 0.2 eV (0.87 on average) were 58% off, and 86% had the right sign. So rev-vdW-DF2 missed our pass mark (0.2 eV and 25%, with differences under 50% off and 85% right in sign). RPBE met it. Trends between faces are barely tested. No measured case had a halogen, a precursor or a large ligand, or was on Mo or a silicide. In all 26 whole reactions that were checked against tabulated enthalpies (of metal halides, carbonyls and RuO₄), all four methods put the way from the gaseous precursor to the film too far uphill, by a mean 1.6 to 1.9 eV a molecule (47% to 57% of the mean size). Their spread doesn't show this error, and how it's shared among the steps is unknown."], "members": [{"member": "Al₃Ti(110)", "note": "Ti(C2H5)I3* has a moment in r²SCAN+rVV10 that differs from rev-vdW-DF2's by over 2 μB, so that energy may include the slab's own magnetism. On a rigid slab the saddle has no imaginary mode, so its lowest one is left out of the rates. The top has a moment in r²SCAN+rVV10 that differs from rev-vdW-DF2's by over 2 μB, so that energy may include the slab's own magnetism.", "rev-vdW-DF2": 0.39, "r²SCAN+rVV10": 0.33, "optB88-vdW": 0.37, "RPBE": 0.25}, {"member": "γ-TiAl(110)", "note": "The top has a moment, but r²SCAN+rVV10 would make the whole slab a magnet. So that method ran without spin, and its energy includes rev-vdW-DF2's change with spin, of -0.00 eV. The top has a moment in RPBE that differs from rev-vdW-DF2's by over 2 μB, so that energy may include the slab's own magnetism.", "rev-vdW-DF2": 0.46, "r²SCAN+rVV10": 0.51, "optB88-vdW": 0.46, "RPBE": 0.36}], "agreement": {"margin": 0.05, "all methods but RPBE": {"on_each_member's_sign": {"agree": 2, "disagree": 0}, "on_each_pair's_order": {"agree": 1, "disagree": 0}}, "all methods": {"on_each_member's_sign": {"agree": 2, "disagree": 0}, "on_each_pair's_order": {"agree": 1, "disagree": 0}}, "r²SCAN+rVV10 against rev-vdW-DF2": {"on_each_member's_sign": {"agree": 2, "disagree": 0}, "on_each_pair's_order": {"agree": 1, "disagree": 0}, "mean_difference": -0.005, "mean_absolute_difference_as_percent_of_the_mean_size": 12.9, "mean_absolute_difference_in_changes_between_members_as_percent_of_their_mean_size": 157.1}, "optB88-vdW against rev-vdW-DF2": {"on_each_member's_sign": {"agree": 2, "disagree": 0}, "on_each_pair's_order": {"agree": 1, "disagree": 0}, "mean_difference": -0.01, "mean_absolute_difference_as_percent_of_the_mean_size": 2.4, "mean_absolute_difference_in_changes_between_members_as_percent_of_their_mean_size": 28.6}, "RPBE against rev-vdW-DF2": {"on_each_member's_sign": {"agree": 2, "disagree": 0}, "on_each_pair's_order": {"agree": 1, "disagree": 0}, "mean_difference": -0.12, "mean_absolute_difference_as_percent_of_the_mean_size": 28.2, "mean_absolute_difference_in_changes_between_members_as_percent_of_their_mean_size": 57.1}}}]}